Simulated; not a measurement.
{"material": "amorphous SiO₂/largely crystalline HfO₂ with an oxide layer of 75% P and 25% Zr", "family": "dipole layers between amorphous silica and largely crystalline hafnia", "design": {"dopant": "Zr", "codopant": "P", "share": 75}, "added_cations_1e14_per_cm2": {"P": 5.44, "Zr": 1.81}, "method": "Learned potentials made this structure. NEP89 quenched the two films, and PET-MAD relaxed them, and then, with every mass set to 25 u, melted the middle of the stack at 5000 K, held it at 3200 K for 4.5 ps, cooled it to 1400 K in 9 ps and then to 100 K, and relaxed it. r²SCAN at 500 eV (PAW, Γ point, dipole correction) then relaxed it for up to 12 steps, towards 0.12 eV/Å. Atoms tagged 0 stayed where the potentials put them, and those tagged 2 moved as one body. The undoped stacks' and crystalline oxides' values were calculated beforehand in the DFT code, with the same PAW files. A threshold shift is the vacuum step of a blank, which is the same stack with a layer of HfO₂, less this stack's. In trials with P alone, no chain of bonds joined the silica to the hafnia in 3 of 16 cells. The shift of such a cell is that of two separate faces with the oxide between them, and not of a bonded gate stack.", "check_against_measurements": "This method missed its check: for six elements, differences between mean shifts were 0.32 V off, where 0.25 was allowed and predicting no change gives 0.44. That supports a large change's direction, and not its size. The other quantities are unchecked. No measured shift was compared for P. No measured shift was compared for Zr.", "limits": "There is no silicon channel, gate metal or fixed charge, and the layer was put at the interface by hand. The potentials have no explicit long-range electrostatics. PET-MAD's energies favour large dipoles more than r²SCAN's do, so it probably exaggerates differences between layers. The slab's free faces can set its gap. The melt's height is fixed by an assumed volume for each oxide, which the added thickness mostly repeats.", "note": "This is one small glass. Its step scatters from glass to glass by 0.6 to 1.2 V, depending on the layer, so only the mean of many is a prediction. A state's shares are as the DFT code divides it among the atoms, and another division would give other shares.", "zero_of_the_shifts": "The blank only adds HfO₂ to HfO₂, which should shift nothing, yet its vacuum step lies 0.26 ± 0.05 V from that of the stack with no layer, for an unknown cause. So the zero of these shifts is unsure by about that much, and those from the blank were mostly more negative than the measured ones.", "threshold_shift_of_all_cells_V": {"mean": -0.471, "standard_error": 0.108, "cells": 128, "mean_from_the_stack_with_no_layer": -0.206}, "r2SCAN": {"vacuum_step_hafnia_less_silica_eV": 0.188, "slab_gap_eV": 3.906, "highest_filled_state_shares": {"O": 0.96, "Si": 0.0, "Hf": 0.04, "P": 0.0, "Zr": 0.0}, "lowest_empty_state_shares": {"O": 0.44, "Si": 0.08, "Hf": 0.44, "P": 0.02, "Zr": 0.01}, "threshold_shift_V": -1.773, "largest_force_left_eV_per_angstrom": 0.552, "dopants": {"P": {"effective_coordination_number": 3.95, "oxygen_bond_angstrom": 1.537, "share_of_its_oxygens_on_Si": 0.04, "share_of_its_oxygens_on_Hf": 0.7}, "Zr": {"effective_coordination_number": 5.17, "oxygen_bond_angstrom": 2.074, "share_of_its_oxygens_on_Si": 0.0, "share_of_its_oxygens_on_Hf": 0.58}}, "Si_O_Si_bridges": 47, "oxygens_on_one_Si": 2, "O_O_bonds": 0}, "structure_from_the_learned_potentials": {"cell_angstrom": [10.5, 10.5, 30.0], "elements": "O O Si O O O O Si O O O Si O O O Si O Si Si O O O O O O O Si O Si Si O O O Si O O Si O Si O Si O O O O Si O O Si O Si O O O O Si O O Si O O Si Si O O Si Si O Si Si O O O Hf O Hf O Hf Hf Hf Hf Hf O O O O O Hf O O O O O O O Hf O Hf O Hf O Hf O O Hf O Hf O Hf O O O Hf O O O O Hf O O O O O Hf O Hf Hf O O O Hf O Hf O O O O Hf O Hf O O O O O O O O O O P O O Zr P P O O O O O Zr O P P O O O P O O", "tags": "011101100111100111110100110110010101000001100110000011000111101100001101111222121222221211121211222122211122121111222122121211211211111122222121111111111111111111111111111", "positions_angstrom": [[8.967, 6.445, 8.213], [10.126, 0.029, 12.71], [1.349, 3.508, 11.857], [5.081, 6.571, 9.936], [9.405, 0.626, 8.099], [8.395, 6.094, 12.531], [9.171, 4.951, 10.296], [9.169, 3.607, 6.344], [5.308, 5.463, 5.385], [5.6, 3.044, 12.868], [8.291, 8.829, 12.65], [7.74, 7.499, 11.939], [3.61, 7.783, 11.74], [7.286, 8.563, 7.976], [1.901, 3.538, 7.626], [0.911, 0.459, 11.834], [8.514, 0.023, 10.599], [2.024, 4.351, 8.994], [9.693, 10.344, 9.478], [2.889, 9.438, 9.729], [4.008, 9.13, 7.465], [3.603, 4.709, 9.176], [6.119, 5.39, 7.818], [0.86, 5.498, 8.886], [4.799, 10.116, 11.341], [7.611, 1.01, 12.852], [3.455, 10.267, 8.461], [8.059, 3.484, 12.04], [3.361, 9.312, 11.276], [6.698, 5.622, 6.266], [3.082, 10.198, 5.303], [0.535, 0.352, 10.244], [2.336, 0.606, 7.637], [8.595, 10.363, 12.226], [7.866, 4.524, 5.919], [1.162, 1.977, 12.301], [9.377, 0.523, 6.472], [7.292, 7.122, 5.91], [1.704, 3.716, 6.023], [3.676, 7.601, 5.17], [1.979, 0.696, 6.042], [2.194, 10.016, 12.154], [6.166, 7.567, 12.226], [3.804, 6.419, 7.35], [4.608, 0.813, 8.984], [3.961, 2.849, 12.6], [6.365, 1.802, 10.738], [8.884, 2.026, 6.019], [8.414, 7.812, 8.887], [9.402, 3.874, 7.929], [4.685, 5.792, 8.541], [0.396, 0.261, 5.894], [1.496, 3.49, 10.253], [2.797, 3.989, 12.46], [2.661, 4.949, 5.46], [9.754, 5.168, 8.834], [0.123, 4.007, 5.661], [0.08, 4.396, 12.388], [6.95, 2.334, 12.168], [4.936, 5.51, 12.54], [7.871, 7.49, 10.35], [7.172, 8.71, 6.342], [9.068, 4.733, 11.868], [3.838, 1.974, 11.262], [8.358, 9.813, 5.973], [4.127, 9.036, 5.849], [3.829, 6.07, 5.767], [2.122, 2.226, 5.466], [4.896, 6.8, 11.551], [4.963, 1.034, 10.541], [5.762, 9.239, 5.676], [9.722, 8.772, 9.075], [0.799, 1.858, 16.839], [7.34, 1.386, 17.867], [9.481, 4.331, 16.152], [3.782, 9.47, 23.296], [0.281, 5.589, 24.775], [2.03, 1.634, 24.399], [1.195, 7.901, 17.035], [7.278, 4.226, 23.306], [5.601, 3.862, 20.3], [2.031, 6.886, 24.404], [9.021, 5.636, 22.824], [7.283, 8.034, 24.83], [9.018, 0.386, 22.812], [0.28, 8.032, 24.826], [3.832, 4.088, 21.161], [0.28, 4.223, 23.301], [9.129, 0.69, 17.237], [4.754, 9.35, 15.737], [1.7, 8.107, 18.906], [5.533, 8.356, 23.015], [6.683, 0.585, 15.822], [2.029, 5.635, 22.82], [1.94, 5.545, 19.985], [1.824, 7.524, 20.863], [7.278, 2.781, 24.828], [7.28, 9.472, 23.296], [9.027, 3.11, 23.012], [8.996, 5.854, 20.712], [9.03, 8.356, 23.012], [0.279, 9.471, 23.297], [7.275, 0.339, 24.77], [2.639, 3.608, 18.42], [3.757, 1.777, 18.433], [2.982, 1.882, 20.271], [9.026, 1.636, 24.398], [5.529, 3.11, 23.014], [1.791, 0.2, 20.506], [5.532, 5.638, 22.822], [4.497, 4.089, 15.234], [0.705, 9.867, 16.657], [3.33, 5.801, 18.596], [3.4, 9.4, 21.07], [3.782, 0.336, 24.769], [2.032, 3.107, 23.009], [0.281, 2.779, 24.821], [9.374, 2.57, 20.708], [5.528, 0.387, 22.81], [3.781, 8.031, 24.826], [10.465, 4.297, 21.255], [2.031, 8.356, 23.012], [6.27, 7.609, 18.854], [5.532, 6.885, 24.408], [5.592, 2.22, 19.058], [5.779, 5.214, 14.325], [5.528, 1.632, 24.399], [0.628, 9.309, 21.23], [5.13, 4.941, 18.807], [0.272, 0.339, 24.768], [4.531, 8.896, 19.419], [10.494, 6.948, 20.909], [1.827, 3.574, 20.464], [3.535, 2.119, 14.016], [0.014, 3.381, 19.021], [2.644, 8.038, 15.471], [7.277, 5.589, 24.786], [9.029, 6.887, 24.408], [3.777, 2.779, 24.828], [3.78, 4.223, 23.302], [2.027, 0.384, 22.816], [3.315, 10.376, 18.681], [3.78, 5.589, 24.778], [8.421, 8.677, 19.046], [0.537, 0.457, 18.886], [4.082, 7.604, 17.432], [7.239, 5.64, 16.194], [7.428, 3.949, 14.603], [6.322, 9.412, 20.477], [2.092, 3.6, 15.525], [4.081, 7.905, 15.911], [7.429, 3.218, 17.031], [9.865, 7.402, 16.665], [0.776, 3.914, 17.24], [3.426, 2.95, 15.338], [0.166, 0.579, 17.415], [4.909, 6.896, 15.125], [8.126, 1.564, 19.622], [7.531, 4.095, 21.053], [3.844, 7.136, 20.049], [7.055, 8.574, 16.244], [8.137, 7.176, 17.484], [7.566, 7.317, 21.022], [7.209, 8.288, 19.9], [6.17, 9.784, 16.369], [5.902, 10.18, 17.871], [0.595, 1.811, 21.129], [1.734, 5.831, 17.202], [7.964, 4.247, 16.026], [3.874, 1.991, 16.419], [8.595, 5.777, 18.772]]}, "structure_after_r2SCAN": {"cell_angstrom": [10.5, 10.5, 30.0], "elements": "O O Si O O O O Si O O O Si O O O Si O Si Si O O O O O O O Si O Si Si O O O Si O O Si O Si O Si O O O O Si O O Si O Si O O O O Si O O Si O O Si Si O O Si Si O Si Si O O O Hf O Hf O Hf Hf Hf Hf Hf O O O O O Hf O O O O O O O Hf O Hf O Hf O Hf O O Hf O Hf O Hf O O O Hf O O O O Hf O O O O O Hf O Hf Hf O O O Hf O Hf O O O O Hf O Hf O O O O O O O O O O P O O Zr P P O O O O O Zr O P P O O O P O O", "tags": "011101100111100111110100110110010101000001100110000011000111101100001101111222121222221211121211222122211122121111222122121211211211111122222121111111111111111111111111111", "positions_angstrom": [[8.967, 6.445, 8.213], [10.056, 0.048, 12.706], [1.28, 3.512, 11.877], [5.052, 6.568, 9.936], [9.405, 0.626, 8.099], [8.36, 6.107, 12.504], [9.158, 4.924, 10.285], [9.169, 3.607, 6.344], [5.308, 5.463, 5.385], [5.446, 3.032, 12.838], [8.238, 8.835, 12.641], [7.686, 7.506, 11.931], [3.559, 7.78, 11.718], [7.286, 8.563, 7.976], [1.901, 3.538, 7.626], [0.85, 0.451, 11.84], [8.466, 0.033, 10.598], [2.021, 4.35, 9.001], [9.656, 10.35, 9.488], [2.875, 9.449, 9.724], [4.008, 9.13, 7.465], [3.603, 4.698, 9.159], [6.119, 5.39, 7.818], [0.86, 5.498, 8.886], [4.733, 10.141, 11.37], [7.539, 1.014, 12.874], [3.455, 10.267, 8.461], [7.968, 3.509, 12.028], [3.312, 9.315, 11.282], [6.698, 5.622, 6.266], [3.082, 10.198, 5.303], [0.494, 0.355, 10.249], [2.336, 0.606, 7.637], [8.525, 10.374, 12.233], [7.866, 4.524, 5.919], [1.093, 1.974, 12.276], [9.377, 0.523, 6.472], [7.292, 7.122, 5.91], [1.704, 3.716, 6.023], [3.676, 7.601, 5.17], [1.979, 0.696, 6.042], [2.125, 9.998, 12.149], [6.111, 7.622, 12.163], [3.804, 6.419, 7.35], [4.608, 0.813, 8.984], [3.831, 2.744, 12.55], [6.312, 1.808, 10.775], [8.884, 2.026, 6.019], [8.414, 7.812, 8.887], [9.402, 3.874, 7.929], [4.685, 5.792, 8.541], [0.396, 0.261, 5.894], [1.481, 3.526, 10.277], [2.731, 3.94, 12.521], [2.661, 4.949, 5.46], [9.754, 5.168, 8.834], [0.123, 4.007, 5.661], [0.01, 4.389, 12.402], [6.872, 2.353, 12.218], [4.902, 5.524, 12.551], [7.864, 7.491, 10.344], [7.172, 8.71, 6.342], [9.005, 4.74, 11.859], [3.747, 1.983, 11.151], [8.358, 9.813, 5.973], [4.127, 9.036, 5.849], [3.829, 6.07, 5.767], [2.122, 2.226, 5.466], [4.857, 6.804, 11.556], [4.925, 1.036, 10.542], [5.762, 9.239, 5.676], [9.708, 8.781, 9.081], [0.636, 1.346, 16.865], [6.92, 1.011, 17.824], [9.143, 3.906, 16.068], [3.152, 9.023, 23.279], [-0.35, 5.142, 24.758], [1.399, 1.186, 24.382], [0.747, 7.475, 17.045], [6.648, 3.779, 23.289], [4.995, 3.302, 20.322], [1.4, 6.439, 24.387], [8.39, 5.189, 22.807], [6.652, 7.587, 24.813], [8.388, -0.062, 22.795], [-0.35, 7.585, 24.809], [3.207, 3.545, 21.135], [-0.35, 3.776, 23.284], [8.762, 0.468, 17.14], [4.352, 8.931, 15.835], [1.09, 7.696, 18.935], [4.903, 7.909, 22.998], [6.286, 0.132, 15.831], [1.399, 5.188, 22.803], [1.422, 5.068, 19.948], [1.194, 6.99, 20.866], [6.647, 2.334, 24.811], [6.649, 9.025, 23.279], [8.396, 2.663, 22.995], [8.408, 5.196, 20.656], [8.399, 7.909, 22.995], [-0.351, 9.024, 23.28], [6.644, -0.108, 24.753], [2.338, 3.218, 18.289], [3.214, 1.29, 18.28], [2.316, 1.39, 20.067], [8.396, 1.188, 24.381], [4.898, 2.662, 22.997], [1.23, -0.34, 20.428], [4.901, 5.191, 22.805], [4.218, 3.724, 15.213], [0.166, 9.406, 16.543], [2.898, 5.33, 18.636], [2.875, 9.004, 21.089], [3.151, -0.111, 24.752], [1.401, 2.659, 22.992], [-0.35, 2.332, 24.804], [8.669, 1.737, 21.087], [4.897, -0.061, 22.793], [3.15, 7.584, 24.809], [9.764, 3.607, 21.185], [1.4, 7.909, 22.995], [5.77, 7.204, 18.905], [4.901, 6.438, 24.391], [5.032, 1.753, 18.959], [5.502, 4.924, 14.373], [4.898, 1.185, 24.382], [0.02, 8.824, 21.216], [4.708, 4.545, 18.938], [-0.358, -0.109, 24.752], [4.072, 8.458, 19.508], [9.898, 6.335, 20.894], [1.174, 3.077, 20.296], [3.424, 1.828, 13.845], [-0.238, 3.067, 18.779], [2.234, 7.652, 15.5], [6.647, 5.142, 24.769], [8.399, 6.439, 24.391], [3.147, 2.331, 24.811], [3.15, 3.776, 23.286], [1.397, -0.064, 22.799], [2.909, 9.854, 18.604], [3.15, 5.141, 24.761], [7.982, 8.132, 19.162], [0.036, -0.089, 18.802], [3.619, 7.16, 17.49], [6.89, 5.239, 16.125], [7.123, 3.552, 14.55], [5.942, 8.903, 20.641], [1.813, 3.118, 15.334], [3.653, 7.497, 15.98], [7.054, 2.84, 16.983], [9.435, 6.885, 16.744], [0.5, 3.514, 17.054], [3.195, 2.546, 15.224], [-0.232, 0.157, 17.328], [4.498, 6.501, 15.196], [7.641, 1.081, 19.612], [6.9, 3.519, 21.101], [3.269, 6.738, 20.07], [6.661, 8.122, 16.251], [7.693, 6.736, 17.543], [7.018, 6.683, 21.025], [6.743, 7.756, 19.986], [5.793, 9.339, 16.419], [5.593, 9.731, 17.921], [-0.02, 1.237, 21.02], [1.382, 5.428, 17.152], [7.634, 3.835, 15.979], [3.588, 1.54, 16.277], [8.016, 5.234, 18.722]]}, "run_times": ["melt and quench of 2 cells with the learned potential PET-MAD, 64 runs (171 atoms): 2,041 to 5,690 s each on 4 vCPUs (AMD EPYC, Intel Xeon).", "r²SCAN relaxation, 128 runs (171 atoms): 149 to 889 s each on 16 vCPUs (AMD EPYC, Intel Xeon).", "HSE06 single point, 4 runs (171 atoms): 454 to 640 s each on 16 vCPUs (AMD EPYC, Intel Xeon)."]}